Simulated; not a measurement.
{"material": "GaN with Mg on 16.7% of the cation sites and Zr on 16.7% of the cation sites, stress-free", "wanted": "its permittivity, stiffness and piezoelectric constants", "series": ["GaN with 8 Mg on cation sites and 8 X on cation sites, in a cell of 48 formula units, stress-free: the element X changes", "GaN with n Mg on cation sites and n Zr on cation sites, in a cell of 48 formula units, stress-free: the number n changes", "GaN with 8 X on cation sites and 8 Zr on cation sites, in a cell of 48 formula units, stress-free: the element X changes"], "method": "Plane-wave PAW DFT in our DFT code, at 0 K, in a neutral periodic cell of 48 formula units, Ga32Mg8Zr8N48, with a smooth cutoff centred at 570 eV (510 in HSE06). Structures were searched with the learned potential PET-MAD, and relaxed on the forces of r²SCAN+rVV10. The cations are in one fixed quasi-random arrangement. The cell's a and c are relaxed, and it keeps its hexagonal shape. Values in r²SCAN, PBEsol, LDA and HSE06 are each relaxed again in that functional, on its own lattice. Gaps are between the last filled and the first empty level on four k-points that include Γ, after a search for lower electronic states. Optical permittivities and Born charges are by perturbation theory, on k-points that our DFT code refines. The ions' harmonic response, the stiffness and the Berry phases are by finite differences on a shifted 2×2×2 k-mesh, and in HSE06 on those four points.", "definitions": "Permittivities are relative and at fixed strain, stiffnesses are at fixed field, and piezoelectric constants are the proper ones. All are those of one domain, with no part from moving walls, hopping defects or a change of phase. Axis 3 is c, from a cation to the anion that it bonds along c, and the tensors are averaged about it. d33f = e33/C33 and e31f = e31 − e33·C13/C33 are a clamped film's, kt² = e33²/(e33² + ε₀·ε33·C33), and the sound speed is the longitudinal one at open circuit. The effective polar frequency is that at which one vibration with all the Born charges' strength would give the ions' part of the permittivity. The shifts are means along axis 3, for a field or a strain along it, and linearity is tested only there. Coordinations are Hoppe's effective ones.", "known_errors": ["Mean errors of r²SCAN+rVV10 against measurements at room temperature, with marks that were set beforehand: undoped wurtzites' stiffness, 5% on 15 values (mark 10%); undoped wurtzites' piezoelectric constants, 17% on 6 values (mark 20%); undoped wurtzites' static permittivity, 8% on 5 values (mark 15%); d33 in wurtzite alloys other than AlScN, 57% on 4 values (mark 30%), which misses; their gain in d33, 37% on 6 changes with doping (mark 50%); wurtzites' optical permittivity, 12% on 11 values (mark 10%) and 37% on 5 changes with doping (mark 50%), which misses.", "For GaN alone, the sizes were off by these amounts: static permittivity +0 to +1% (2 values); stiffness −2 to +5% (5 values); optical permittivity +1% (1 value).", "Most alloys' measured values are films' or resonators', and laboratories differ by up to about half, so that error may not all be the method's. Strained films, GaN's piezoelectric constants and hosts other than AlN, GaN and ZnO weren't checked against measurements.", "Against denser k-meshes, in three alloys, the semilocal permittivities, stiffnesses and e33 moved by 0.2% at most, and the shears' e by under 2%.", "In 8 polar cells VASP, along our DFT code's patterns of shifts, differed on average by 12.6% in the ions' part of ε33, 1.2% in e33 and 0.3% in C33.", "In 12 nitride alloys, the standard deviation between two or three quasi-random arrangements was 0 to 8% in e33, 1 to 12% in d33f and 0 to 5% in ε33."], "phases": {"wurtzite": {"static_permittivity_33": {"r²SCAN+rVV10": 13.51, "r²SCAN": 13.47, "PBEsol": 14.3, "LDA": 14.11, "HSE06": 13.2}, "static_permittivity_11": {"r²SCAN+rVV10": 10.71, "r²SCAN": 10.77, "PBEsol": 11.37, "LDA": 11.05, "HSE06": 10.4}, "optical_permittivity_33": {"r²SCAN+rVV10": 5.91, "r²SCAN": 5.89, "PBEsol": 6.49, "LDA": 6.36, "HSE06": 5.52}, "optical_permittivity_11": {"r²SCAN+rVV10": 5.75, "r²SCAN": 5.72, "PBEsol": 6.28, "LDA": 6.17, "HSE06": 5.37}, "e33_C_per_m2": {"r²SCAN+rVV10": 1.83, "r²SCAN": 1.71, "PBEsol": 1.79, "LDA": 1.97, "HSE06": 1.76}, "e31_C_per_m2": {"r²SCAN+rVV10": -0.52, "r²SCAN": -0.49, "PBEsol": -0.51, "LDA": -0.54, "HSE06": -0.49}, "e15_C_per_m2": {"r²SCAN+rVV10": -0.29, "r²SCAN": -0.26, "PBEsol": -0.29, "LDA": -0.32, "HSE06": -0.27}, "d33_pm_per_V": {"r²SCAN+rVV10": 11.4, "r²SCAN": 10.4, "PBEsol": 12.1, "LDA": 12.8, "HSE06": 10.8}, "d31_pm_per_V": {"r²SCAN+rVV10": -4.3, "r²SCAN": -3.9, "PBEsol": -4.6, "LDA": -4.9, "HSE06": -4.0}, "d15_pm_per_V": {"r²SCAN+rVV10": -3.8, "r²SCAN": -3.4, "PBEsol": -4.0, "LDA": -4.3, "HSE06": -3.3}, "d33f_pm_per_V": {"r²SCAN+rVV10": 7.48, "r²SCAN": 6.95, "PBEsol": 7.81, "LDA": 8.19, "HSE06": 7.21}, "e31f_C_per_m2": {"r²SCAN+rVV10": -1.36, "r²SCAN": -1.24, "PBEsol": -1.35, "LDA": -1.49, "HSE06": -1.28}, "thickness_coupling_kt2_percent": {"r²SCAN+rVV10": 10.3, "r²SCAN": 9.0, "PBEsol": 10.0, "LDA": 11.4, "HSE06": 9.8}, "C33_GPa": {"r²SCAN+rVV10": 245, "r²SCAN": 246, "PBEsol": 230, "LDA": 241, "HSE06": 245}, "C11_GPa": {"r²SCAN+rVV10": 282, "r²SCAN": 280, "PBEsol": 266, "LDA": 282, "HSE06": 286}, "C12_GPa": {"r²SCAN+rVV10": 133, "r²SCAN": 128, "PBEsol": 126, "LDA": 135, "HSE06": 130}, "C13_GPa": {"r²SCAN+rVV10": 112, "r²SCAN": 108, "PBEsol": 107, "LDA": 115, "HSE06": 109}, "C44_GPa": {"r²SCAN+rVV10": 77, "r²SCAN": 78, "PBEsol": 72, "LDA": 75, "HSE06": 81}, "sound_speed_along_c_km_per_s": {"r²SCAN+rVV10": 7.09, "r²SCAN": 7.07, "PBEsol": 6.86, "LDA": 6.99, "HSE06": 7.08}, "gap_eV": {"r²SCAN+rVV10": 2.15, "r²SCAN": 2.15, "PBEsol": 1.69, "LDA": 1.84, "HSE06": 2.95}, "lattice_constants_A": {"r²SCAN+rVV10": [3.287, 5.208], "r²SCAN": [3.293, 5.225], "PBEsol": [3.29, 5.216], "LDA": [3.26, 5.166], "HSE06": [3.293, 5.213]}, "what_explains_them_in_r²SCAN+rVV10": {"c_over_a": 1.585, "mean_u": 0.3843, "least_and_most_buckling_of_a_column_A": [0.44, 0.69], "volume_per_cation_site_A3": 24.36, "density_g_per_cm3": 5.435, "by_element": {"Ga": {"coordination": 3.9, "bond_A": 1.956, "bader_charge_e": 1.64, "born_charge_11_33_e": [2.7, 2.8], "shift_against_N_pm_per_MV_per_cm": 0.29, "shift_against_N_pm_per_percent_of_strain": 0.89}, "Mg": {"coordination": 4.0, "bond_A": 2.064, "bader_charge_e": 1.7, "born_charge_11_33_e": [1.88, 2.04], "shift_against_N_pm_per_MV_per_cm": 0.31, "shift_against_N_pm_per_percent_of_strain": 1.38}, "Zr": {"coordination": 3.9, "bond_A": 2.064, "bader_charge_e": 2.29, "born_charge_11_33_e": [3.85, 4.26], "shift_against_N_pm_per_MV_per_cm": 0.52, "shift_against_N_pm_per_percent_of_strain": 2.65}, "N": {"coordination": 3.9, "bond_A": 1.988, "bader_charge_e": -1.76, "born_charge_11_33_e": [-2.76, -2.92]}}, "largest_shear_stress_that_the_held_shape_leaves_GPa": 0.4, "effective_polar_frequency_11_33_per_cm": [528, 450], "ions'_part_of_the_permittivity_33": {"linear": 7.6, "between fields of ±1 MV/cm": 7.61}, "with_the_ions_clamped": {"e33_C_per_m2": -0.8, "C33_GPa": 380}, "ions'_part_of_e33_C_per_m2": {"linear": 2.63, "between strains of ±0.5%": 2.63}}}}, "changes": {"from": "GaN, stress-free", "the wurtzite phase's static permittivity along c": {"r²SCAN+rVV10": 2.97, "r²SCAN": 2.84, "PBEsol": 3.11, "LDA": 3.41, "HSE06": 2.92, "methods_agree_on_the_sign": "yes"}, "the wurtzite phase's e33, in C/m²": {"r²SCAN+rVV10": 1.04, "r²SCAN": 0.98, "PBEsol": 1.04, "LDA": 1.16, "HSE06": 0.99, "methods_agree_on_the_sign": "yes"}, "the wurtzite phase's d33 with its plane clamped, in pm/V": {"r²SCAN+rVV10": 5.52, "r²SCAN": 5.13, "PBEsol": 5.85, "LDA": 6.21, "HSE06": 5.29, "methods_agree_on_the_sign": "yes"}, "the wurtzite phase's thickness coupling kt², in %": {"r²SCAN+rVV10": 8.7, "r²SCAN": 7.6, "PBEsol": 8.5, "LDA": 9.7, "HSE06": 8.2, "methods_agree_on_the_sign": "yes"}, "the wurtzite phase's C33, in GPa": {"r²SCAN+rVV10": -159, "r²SCAN": -153, "PBEsol": -152, "LDA": -168, "HSE06": -156, "methods_agree_on_the_sign": "yes"}}, "r²SCAN+rVV10_structure_of_the_wurtzite_phase": {"cell_A": [[9.86, 0.0, 0.0], [0.0, 11.386, 0.0], [0.0, 0.0, 10.417]], "fractional_positions": {"Ga": "0.9934 0.0072 0.9976; 0.1682 0.2413 0.0017; 0.0036 0.1615 0.2503; 0.9947 0.0053 0.5026; 0.1624 0.2483 0.5034; 0.9999 0.1692 0.7497; 0.1692 0.4098 0.7479; 0.9956 0.6718 0.2568; 0.1632 0.9292 0.2515; 0.9972 0.4960 0.5126; 0.9908 0.6676 0.7462; 0.1675 0.9307 0.7504; 0.3291 0.1658 0.2564; 0.5031 0.4046 0.2549; 0.5049 0.2436 0.5086; 0.3372 0.4950 0.0039; 0.5058 0.7547 0.9904; 0.5030 0.9275 0.2554; 0.5109 0.7586 0.5092; 0.4978 0.9153 0.7508; 0.8317 0.2397 0.9953; 0.6668 0.1571 0.2553; 0.6686 0.9973 0.5034; 0.8327 0.2438 0.5056; 0.6678 0.1619 0.7453; 0.8267 0.4115 0.7475; 0.6591 0.5010 0.9920; 0.8342 0.9235 0.2531; 0.6723 0.5001 0.5107; 0.8309 0.7554 0.5062; 0.6690 0.6683 0.7524; 0.8356 0.9220 0.7540", "Mg": "0.1664 0.4080 0.2487; 0.3374 0.0015 0.0002; 0.3375 0.0055 0.4958; 0.3328 0.1615 0.7420; 0.5024 0.4153 0.7453; 0.3401 0.6646 0.7590; 0.6689 0.9941 0.9956; 0.8274 0.7590 0.9950", "Zr": "0.9980 0.4951 0.9868; 0.1566 0.7619 0.9846; 0.1657 0.7585 0.5104; 0.5011 0.2476 0.9927; 0.3334 0.6704 0.2299; 0.3338 0.4941 0.4953; 0.8351 0.4084 0.2511; 0.6707 0.6697 0.2465", "N": "0.9975 0.0016 0.1888; 0.1638 0.2394 0.1880; 0.9969 0.1677 0.4385; 0.1535 0.4156 0.4457; 0.9990 0.0054 0.6884; 0.1565 0.2519 0.6881; 0.9999 0.1723 0.9385; 0.1772 0.4109 0.9414; 0.9971 0.5093 0.1873; 0.1529 0.7589 0.1920; 0.9938 0.6622 0.4468; 0.1532 0.9221 0.4377; 0.9972 0.4983 0.7029; 0.1585 0.7543 0.7094; 0.9912 0.6641 0.9329; 0.1578 0.9316 0.9377; 0.3337 0.0004 0.2037; 0.5029 0.2436 0.1974; 0.3328 0.1827 0.4416; 0.5173 0.4117 0.4420; 0.3338 0.9877 0.6889; 0.5103 0.2446 0.6912; 0.3288 0.1712 0.9412; 0.4975 0.4234 0.9444; 0.3441 0.4924 0.1989; 0.5051 0.7627 0.1860; 0.3405 0.6740 0.4352; 0.5117 0.9131 0.4396; 0.3237 0.4973 0.6865; 0.5096 0.7491 0.6911; 0.3338 0.6638 0.9701; 0.4992 0.9089 0.9351; 0.6687 0.9991 0.1960; 0.8332 0.2380 0.1869; 0.6701 0.1638 0.4423; 0.8345 0.4143 0.4496; 0.6693 0.9972 0.6897; 0.8338 0.2488 0.6908; 0.6742 0.1654 0.9325; 0.8196 0.4083 0.9421; 0.6623 0.4928 0.1870; 0.8405 0.7573 0.1975; 0.6708 0.6650 0.4453; 0.8354 0.9171 0.4425; 0.6764 0.5060 0.6929; 0.8328 0.7538 0.6920; 0.6619 0.6620 0.9435; 0.8442 0.9229 0.9352"}}, "run_times": ["one phase's search with PET-MAD, and its r²SCAN+rVV10 relaxations in our DFT code, 2 runs (96 atoms): 155 to 225 s each on 8 vCPUs (AMD EPYC).", "r²SCAN+rVV10 relaxations and responses to fields and strains, for 1 phase, in our DFT code (96 atoms): 121 s on one H200.", "the phases relaxed again in r²SCAN, in our DFT code, with steps from PET-MAD (96 atoms): 83 s on 8 vCPUs (AMD EPYC).", "r²SCAN relaxations and responses to fields and strains, for 1 phase, in our DFT code (96 atoms): 82 s on one H200.", "the phases relaxed again in PBEsol, in our DFT code, with steps from PET-MAD (96 atoms): 60 s on 8 vCPUs (AMD EPYC).", "PBEsol relaxations and responses to fields and strains, for 1 phase, in our DFT code (96 atoms): 65 s on one H200.", "the phases relaxed again in LDA, in our DFT code, with steps from PET-MAD (96 atoms): 61 s on 8 vCPUs (AMD EPYC).", "LDA relaxations and responses to fields and strains, for 1 phase, in our DFT code (96 atoms): 66 s on one H200.", "HSE06 relaxations and responses to fields and strains, for 1 phase, in our DFT code (96 atoms): 215 s on one H200."]}